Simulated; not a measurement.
{"formula": "Sr2Ag3ZnGe4", "space_group": "P-4m2", "property": "Bader charges", "method": {"name": "r²SCAN, with Bader's analysis of the density", "program": "our DFT code", "known_error": "In our tests on over 100 crystals, our DFT code's and VASP's mean charges of an element differed by 0.01 e in the median, and by about 0.3 e at most, in perchlorates, where our DFT code's match a calculation with all the electrons."}, "notes": ["Sites are numbered by element in the order of the structure's list, and are given only where an element's atoms differ by 0.05 e or more.", "A Bader charge is not an oxidation state: in a salt it's usually smaller, and in an alloy it also counts how the atoms share the space.", "Our own script averages the atoms' charges, and gives any maximum of the density on a bond between two like atoms of a non-metal or metalloid to those atoms.", "Electrons between the atoms, as in an electride, count as an atom's unless the density has a maximum there."], "structure": {"cell": {"a": 4.386, "c": 11.121}, "sites": [["Sr", "2g", 0, 0.5, 0.2458], ["Ag", "1a", 0, 0, 0], ["Ag", "2g", 0, 0.5, 0.637], ["Zn", "1b", 0.5, 0.5, 0], ["Ge", "1c", 0.5, 0.5, 0.5], ["Ge", "1d", 0, 0, 0.5], ["Ge", "2g", 0, 0.5, 0.8689]], "relaxed_in": "r²SCAN", "starting_structure": "a calculated one from the Alexandria database"}, "values": {"mean_charges_e": {"Sr": 1.41, "Ag": -0.44, "Zn": 0.15, "Ge": -0.41}, "charges_of_unlike_sites_e": {"Ag1": -0.34, "Ag2": -0.49, "Ge1": -0.2, "Ge2": -0.2, "Ge3": -0.63}, "mean_basin_volumes_Å3": {"Sr": 19.2, "Ag": 22.2, "Zn": 17.0, "Ge": 23.0}}, "ground_state": {"method": "r²SCAN", "program": "our DFT code", "energy_above_hull_meV_per_atom": 72, "magnetic_order": "none"}, "run_times": {"this_property": ["Our DFT code, r²SCAN single point with Bader charges (10 atoms, 384 k-points): 43 s on 4 vCPUs (AMD EPYC)."]}}